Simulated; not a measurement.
{"formula": "Pd14InTe", "space_group": "P4/mmm", "property": "optical response and colour of a metal", "method": {"name": "r²SCAN", "program": "dft", "known_error": "In our tests on 21 metals, its reflectance near 633 nm missed the measured one by 4 percentage points in the median, but by 19 to 28 in copper, TiN and AuAl₂, and in an earlier test by 38 in VN."}, "notes": ["The spectrum is that of independent particles, without local fields or spin–orbit coupling. The free electrons' damping isn't calculated, but taken as 0.1 eV. The transitions between bands are smeared by 0.1 eV, and their lifetimes, which would smooth peaks and dips, are left out.", "A reflectance is a flat surface's at normal incidence, and the colour is that of its mirror reflection in daylight. They and ε are means over polarisations. The film is free-standing and has that mean ε, and the sunlight is AM1.5G. The sphere is far smaller than the wavelength, and a value for a range is a mean over photon energy.", "The lowest plasmon is taken as the first energy at which ε₁ rises through zero with an ε₂ under 2, or under 5 if that zero is sharp."], "values": {"unscreened_plasma_energy_of_free_electrons_eV": 3.39, "least_unscreened_plasma_energy_over_polarisations_eV": 3.27, "polarisation_of_plasmon_and_onset": "none, as they are those of the mean ε", "lowest_plasmon_eV": null, "interband_onset_eV": null, "reflectance_percent": {"450 nm": 59, "550 nm": 61, "633 nm": 66, "650 nm": 66}, "permittivity_at_633_nm": {"ε1": -11, "ε2": 19}, "interband_ε2": {"0.5 eV": 132, "0.75 eV": 68, "1 eV": 43, "1.25 eV": 37, "1.5 eV": 28, "2 eV": 18, "3 eV": 11, "5 eV": 5.5}, "plasmonic_quality_−ε1/ε2_at_633_nm": 0.57, "colour_CIELAB": {"L*": 83, "a*": 2, "b*": 2, "C*": 3}, "sunlight_absorbed_by_an_opaque_piece_percent": 32, "daylight_through_a_10_nm_film_percent": 24, "width_of_hyperbolic_range_eV": 0.0, "absorption_of_a_small_sphere_in_water_um2_per_um3": {"400 to 700 nm": 17, "700 to 1350 nm": 3.9}, "mean_interband_ε2_from_800_to_2500_nm": 54}, "structure": {"cell": {"a": 5.721, "c": 7.605}, "sites": [["Pd", "1a", 0, 0, 0], ["Pd", "1c", 0.5, 0.5, 0], ["Pd", "2e", 0, 0.5, 0.5], ["Pd", "2f", 0, 0.5, 0], ["Pd", "8r", 0.2504, 0.2504, 0.2482], ["In", "1b", 0, 0, 0.5], ["Te", "1d", 0.5, 0.5, 0.5]], "relaxed_in": "r²SCAN", "starting_structure": "a calculated one from the Alexandria database"}, "ground_state": {"method": "r²SCAN", "program": "dft", "energy_above_hull_meV_per_atom": 22, "magnetic_order": "none"}, "notes_on_the_results": {"notes": ["The free electrons' plasma energy is 3.39 eV (3.3 across c and 3.6 along c). The mean ε₁ first rises through zero at 6.60 eV, but with an ε₂ of 3.4 that is too damped to count as a plasmon. With such a loss a zero counts only if its width is under a fifth of its energy, and this one's width is more than that energy. The mean ε has no plasmon up to 24 eV.", "The mean ε₂ of the transitions between bands is already over 1 at 0.3 eV, the lowest energy that is looked at, so no onset is given.", "At 633 nm, depending on the polarisation, it reflects 64% across c and 68% along c, a contrast of 3 points by the unrounded values.", "The absorption of a small sphere of it in water has no strong, clear peak between 0.5 and 5 eV, but rises to 91 μm² per μm³ by 5 eV. The sphere's plasmon needs ε₁ near −3.5 and a small ε₂.", "From 6.43 eV to 6.97 eV, ε₁ is negative for one polarisation and positive for another. But to count as hyperbolic it has to be larger in size than ε₂ in both, and no such range is 0.05 eV wide. Within that stretch it comes nearest at 6.60 eV, where ε is 0.20 + 3.6i across c and −0.40 + 3.1i along c."]}, "run_times": {"this_property": ["r²SCAN single point with independent-particle optics (16 atoms, 256 k-points, 289 bands, k·p interpolation between the k-points): 4.5 min on 4 vCPUs (AMD EPYC)."]}}